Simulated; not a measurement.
{"formula": "Ba3SbBO3", "space_group": "P6_3/mmc", "property": "electronic permittivity and Born charges", "method": {"name": "HSE06 perturbation theory, with the ions held, on the structure from r²SCAN+rVV10", "program": "dft", "known_error": "In our tests of HSE06 on 19 crystals without moments, the electronic permittivity was typically 2% from the measured one, and at worst 35% too low."}, "notes": ["The indices and the reflectance, at normal incidence, hold well below the gap and above the vibrations, and the polarisability is by Clausius and Mossotti's relation. A single permittivity is a mean over directions, and the single index and the reflectance follow from the mean electronic permittivity. The principal indices are listed lowest first, and the birefringence is their spread.", "Tensors have x along a and y in the plane of a and b, and a Born tensor is that of the atom at its site's listed position, with a row for each direction of the field. An element's sites are numbered in the structure's order.", "The structure's stability wasn't tested in HSE06.", "The values leave out spin–orbit coupling.", "The remaining notes are on the crystal's structure and ground state.", "The gap in r²SCAN+rVV10 is typically 20 to 30% too narrow, by our tests."], "structure": {"cell": {"a": 5.571, "c": 14.535}, "sites": [["Ba", "2b", 0, 0, 0.25], ["Ba", "4f", "1/3", "2/3", 0.6094], ["Sb", "2a", 0, 0, 0], ["B", "2c", "1/3", "2/3", 0.25], ["O", "6h", 0.4774, 0.9548, 0.25]], "relaxed_in": "r²SCAN+rVV10", "starting_structure": "a calculated one, made by putting other elements into a structure from the Materials Project or the Crystallography Open Database and relaxing it with the learned potential PET-OMat"}, "values": {"electronic_permittivity": 4.85, "refractive_index": 2.2, "principal_refractive_indices": [2.2, 2.2, 2.207], "birefringence": 0.007, "reflectance_below_the_gap": 0.141, "electronic_polarisability_Å3_per_formula_unit": 26.2, "electronic_permittivity_tensor": [[4.84, 0, 0], [0, 4.84, 0], [0, 0, 4.87]], "born_charges_e": [{"site": "Ba1", "mean": 2.64, "tensor": [[2.54, 0, 0], [0, 2.54, 0], [0, 0, 2.85]]}, {"site": "Ba2", "mean": 2.47, "tensor": [[2.41, 0, 0], [0, 2.41, 0], [0, 0, 2.6]]}, {"site": "Sb", "mean": -2.85, "tensor": [[-2.85, 0, 0], [0, -2.85, 0], [0, 0, -2.84]]}, {"site": "B", "mean": 2.4, "tensor": [[3.32, 0, 0], [0, 3.32, 0], [0, 0, 0.55]]}, {"site": "O", "mean": -2.38, "tensor": [[-2.23, 0, 0], [0, -2.99, 0], [0, 0, -1.92]]}]}, "ground_state": {"method": "r²SCAN+rVV10", "program": "dft", "energy_above_hull_meV_per_atom": 0, "magnetic_order": "none"}, "run_times": {"this_property": ["HSE06 single point (16 atoms, 32 k-points): 30 s on 16 vCPUs (AMD EPYC).", "HSE06 DFPT permittivity and Born charges with their ground state (16 atoms, 32 k-points, further k-points of its own for the field's response): 2.2 min on 32 vCPUs (Intel Xeon).", "Together these used 77 vCPU-minutes."]}}